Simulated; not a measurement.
{"formula": "KCeSe4", "space_group": "P4/nbm", "property": "magnetic ordering temperature, exchange couplings and magnons", "method": {"name": "r²SCAN+rVV10 fit to collinear orders' energies, with a classical Monte Carlo", "program": "The DFT code and UppASD 6.0.2", "known_error": "Our tests had too few crystals with such spins to give its error."}, "notes": ["These values belong to the calculated collinear order, which may well not be the real one, and another order would have others.", "The Curie–Weiss temperature is much rougher than an ordering temperature, and can have the wrong sign where couplings compete.", "With the same couplings, quantum spins S would have mean-field and Curie–Weiss temperatures (S + 1)/S times as large as these classical ones.", "The remaining notes are on the crystal's structure and ground state.", "r²SCAN leaves the 4f electron of trivalent Ce at the Fermi level, which can make an insulator a metal. A partly filled 4f shell has several states in r²SCAN, and a calculation can end in one that is up to 0.1 eV per atom above the lowest.", "Beside the open 4f shell of trivalent Ce, Eu or Yb, the gap in r²SCAN+rVV10 usually opens at the 4f levels, and was 4 to 8 times too narrow in our tests on five oxides.", "r²SCAN+rVV10 can choose the wrong magnetic order, or give one to a crystal that really has none."], "caution": "Some of these results are doubtful; see the notes after them.", "values": {"neel_temperature_K": null}, "structure": {"origin_choice": 2, "cell": {"a": 6.372, "c": 8.245}, "sites": [["K", "2a", 0.25, 0.25, 0], ["Ce", "2b", 0.25, 0.25, 0.5], ["Se", "8m", 0.1169, 0.8831, 0.2827]], "relaxed_in": "r²SCAN+rVV10", "starting_structure": "a calculated one from the Materials Project"}, "ground_state": {"method": "r²SCAN+rVV10", "program": "dft", "energy_above_hull_meV_per_atom": 21, "magnetic_order": "antiferromagnetic", "kind_of_order_is_decided_in_this_method": false}, "notes_on_the_results": {"notes": ["Because of the f moments of Ce, none of the figures below is given as a value.", "The couplings are from the energies of collinear orders, with the relaxed crystal held. 13 runs were made, in cells of up to 24 atoms, of which 2 are left out, for moments that changed their sizes or directions. The k-meshes have 32 to 64 points.", "They are fitted to E = −Σ J e·e over pairs of unit vectors, so a positive J favours parallel spins. There are 4 couplings, out to 9.0 Å, which take in those of longer bonds. Of the couplings, 2 are too small to tell from none, and taken as none. The fit misses the energies by 0.03 meV per spin, where those energies span 170 meV per spin. The spins are Ce 1.0 μB, by the orders' net moments. Spin–orbit coupling is left out, and the functional describes the f moments of Ce badly, so what follows may be far from the truth.", "The chief couplings in meV, each with the first atom's number of such neighbours and how their spins lie: Ce–Ce −42.6 (4 at 6.37 Å, opposed), +21.2 (4 at 9.01 Å, parallel).", "All of one atom's couplings add up to: Ce +255 meV. In such a sum each counts as positive where it favours this order. In the model, parallel spins lie 170 meV per spin above this order, with the structure held.", "In the model this order is stable against every small turn, so no spiral, canting or other order lies lower.", "In a classical Monte Carlo (UppASD) it orders at 504 K, against 986 K in mean field. In one direction its order has next to no stiffness, since its layers or chains are hardly coupled or since couplings cancel, and a lone layer or chain of such spins never quite orders. So the Monte Carlo's figure is only an estimate: the temperature at which the order spreads across the finite sample that was simulated, or across one of its layers. Whether and where the real crystal orders would depend on its anisotropy and on quantum fluctuations, which are left out. The Curie–Weiss temperature is −332 K.", "Magnons, by UppASD's linear spin-wave theory without anisotropy: their band is 679 meV wide, and long waves travel at 330 km/s in the fastest direction. The long waves' speed in the slowest direction couldn't be settled.", "The remaining notes are on the crystal's structure and ground state.", "The magnetic order is undecided, since the lowest states are too close to rank with confidence.", "The gap depends on the order: in r²SCAN+rVV10 and on the same k-points, another state, with a net moment of 1.0 μB per formula unit, has a gap that is 0.16 eV narrower."]}, "run_times": {"this_property": ["r²SCAN+rVV10 single point, 11 runs (24 atoms, spin-polarised): from 46 s to 3.9 min (both of those: 32 k-points) on 16 vCPUs (AMD EPYC), summing to 20 min.", "r²SCAN+rVV10 single point, 2 runs (12 atoms, 64 k-points, spin-polarised): 80 s to 1.7 min each on 4 vCPUs (AMD EPYC).", "UppASD, classical Heisenberg Monte Carlo temperature scan with the model's ground state and spin waves (4 spins and 16 couplings per cell, supercells of some thousands of spins): 27 s on 16 vCPUs (Intel Xeon).", "Together these used 5.6 vCPU-hours."]}}